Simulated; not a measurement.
{"formula": "SbAsP2", "space_group": "Cm", "property": "second-order optical susceptibility", "method": {"name": "r²SCAN perturbation theory to third order, for the electrons at low frequency with the ions held, on the structure from r²SCAN+rVV10", "program": "The DFT code, with our own scripts for the figures over directions", "known_error": "The error of these figures isn't known, since our tests against measurement counted no such run."}, "notes": ["The response has local fields but no excitons, and keeps r²SCAN's own gap, which is about 0.3 eV on its k-mesh, though a mesh can miss the band edges.", "The values leave out spin–orbit coupling."], "caution": "Some of these results are doubtful; see the notes after them.", "values": {"powder_d_pm_per_V": null, "largest_d_with_pump_and_harmonic_polarised_alike_pm_per_V": null}, "structure": {"cell": {"a": 11.224, "b": 3.666, "c": 4.533, "beta": 91.51}, "sites": [["Sb", "2a", 0, 0, 0], ["As", "2a", 0.2317, 0, 0.1912], ["P", "2a", 0.5307, 0, 0.6198], ["P", "2a", 0.7229, 0, 0.5332]], "relaxed_in": "r²SCAN+rVV10", "starting_structure": "a calculated one from the Alexandria database"}, "ground_state": {"method": "r²SCAN+rVV10", "program": "dft", "energy_above_hull_meV_per_atom": 69, "magnetic_order": "none"}, "notes_on_the_results": {"notes": ["This run failed a check, so its figures are only in these notes, as calculated, and aren't given as values. In r²SCAN+rVV10 the gap is only 0.16 eV, under our limit of 0.3 eV, below which a response of third order may be far off. In r²SCAN+rVV10 the least direct gap is only 0.38 eV, under our limit of 0.7 eV, below which a response of third order depends strongly on the gap, and may not be converged.", "d = χ⁽²⁾/2 in pm/V, with x along a, y along b and z normal to both: d₁₁ = +7515, d₃₃ = +832, d₁₂ = +588, d₃₁ = −465, d₃₂ = +446, d₁₃ = −277, and symmetry gives the rest.", "Kurtz and Perry's root mean square over orientations, as for a powder, is 3307 pm/V. With the pump and its harmonic polarised alike, d reaches 7555 pm/V, at θ = 87° from z and φ = 180° from x.", "The electrons' refractive index at low frequency is 4.241 for light polarised at θ = 83° from z and φ = 0° from x; 4.392 along b; 4.473 at θ = 7° from z and φ = 180° from x (x lies along a, and z is normal to a and b). Miller's ratio, the powder's d over the cube of the mean susceptibility of 18.1, is 0.558 pm/V. The run bounds its own numerical error at 2.64 pm/V in an entry of d.", "The remaining notes are on the crystal's structure and ground state.", "In r²SCAN+rVV10, a gap as narrow as this crystal's is often half the real one, or less."]}, "run_times": {"this_property": ["r²SCAN DFPT Raman tensors and χ⁽²⁾ with their ground state (4 atoms, 245 k-points, 3,328-point k-mesh for the density and further k-points of its own for the field's response): 10 min on 16 vCPUs (AMD EPYC)."]}}